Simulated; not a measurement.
{"title": "HCl breaking the last Si–O back bond of (*O)SiCl₃, on α-cristobalite SiO₂(101) with 4.9 single silanols per nm² (after 2 HCl)", "sort": "cleavage of the last back bond", "process": "chemical etching, by neutral molecules or atoms in a vacuum, with no ions, light or solvent", "equation": "(*O)SiCl₃ + HCl(g) → *OH + SiCl₄(g)", "notation": "A star marks an atom that is bound to the rest of the solid, a dot a dangling bond, and (g) one molecule or atom in the gas.", "surface": "α-cristobalite SiO₂(101) with 4.9 single silanols per nm². On the reacting Si atom, Cl took the place of OH. The surface had already been through (*O)₃SiCl + HCl(g) → (*O)₂SiCl₂ + *OH. Then came (*O)₂SiCl₂ + HCl(g) → (*O)SiCl₃ + *OH. Each earlier step gave the lowest such product that a search found, whatever its barrier.", "molecules": ["HCl, hydrogen chloride"], "series": [{"series": "A molecule breaks one of a surface atom's bonds (the proton's relay: none; the surface: α-cristobalite SiO₂(101) with 4.9 single silanols per nm²; the site: 1; the bond: to *O (a back bond); the atom's end groups: Cl₃; the atom's bonds to the solid: 1; the earlier steps: 2 × HCl)", "what_changes": "the etchant", "here": "HCl"}, {"series": "A molecule breaks one of a surface atom's bonds (the etchant: HCl; the surface: α-cristobalite SiO₂(101) with 4.9 single silanols per nm²; the site: 1; the bond: to *O (a back bond); the atom's end groups: Cl₃; the atom's bonds to the solid: 1; the earlier steps: 2 × HCl)", "what_changes": "the proton's relay", "here": "none"}, {"series": "A molecule breaks one of a surface atom's bonds (the etchant: HCl; the proton's relay: none; the atom's end groups: Cl₃; the atom's bonds to the solid: 1; the earlier steps: 2 × HCl; the kind of bond: one to the solid)", "what_changes": "the surface and its site", "here": "α-cristobalite SiO₂(101) with 4.9 single silanols per nm²; site 1; (*O)SiCl₃; bond to *O (a back bond)"}, {"series": "A molecule breaks one of a surface atom's bonds (the etchant: HCl; the proton's relay: none; the surface: α-cristobalite SiO₂(101) with 4.9 single silanols per nm²; the site: 1; the atom's end groups at first: Cl; the kind of bond: one to the solid; the earlier steps' gas: HCl)", "what_changes": "the number of earlier steps on that atom", "here": "2, (*O)SiCl₃, bond to *O (a back bond)"}, {"series": "A molecule breaks one of a surface atom's bonds (the etchant: HX; the proton's relay: none; the surface: α-cristobalite SiO₂(101) with 4.9 single silanols per nm²; the site: 1; the bond: to *O (a back bond); the atom's end groups: X₃; the atom's bonds to the solid: 1; the earlier steps: 2 × HX)", "what_changes": "the halogen X", "here": "Cl"}], "method": {"slab": "The slab was cut from the bulk crystal, with two sheets of tetrahedra. Its lowest layers are held at the bulk's places, and their cut bonds are capped with H. Its top was annealed with the learned potential PET-MAD-S 1.6, and r²SCAN+rVV10 then chose among several forms. For this record DFT relaxed all but the 40 held atoms of the slab's 115 (Si₃₂H₁₇O₆₃Cl₃), in a periodic cell of 12.86 by 12.86 Å at 99° (1.63 nm²) that is 25 Å high. The cell's sides and the held atoms' places were set beforehand, with our DFT code, another plane-wave PAW code.", "dft": "Plane-wave PAW DFT in VASP 6.6.1, with a cutoff of 500 eV, the Γ point alone, Gaussian smearing of 0.01 eV and a dipole correction. Each gas is one molecule in a box, at the same cutoff. The PAW datasets are VASP's Cl_h, H_GW, O_GW_new and Si, whose projectors are applied in real space on slabs. Structures were converged on r²SCAN+rVV10's own forces, to 0.03 eV/Å unless a doubt says otherwise, by our optimiser, in which a learned potential only chooses the next point. Each energy is then a single point from a fresh start, with its total moment held at a whole number. Where a closed shell on a slab had orbitals that polarise easily, or a narrow gap, a start with opposed moments was tried too, and a triplet if that won, if the gap was narrow or, in r²SCAN+rVV10, if one atom had filled and empty levels close together. A molecule with a small gap was tried at other total moments. Other methods began from r²SCAN+rVV10's moments, and on a slab kept an open shell's total. The lowest state is given, and that search can miss a lower one. The values in HSE06-D3(BJ), rev-vdW-DF2 and RPBE are such single points on r²SCAN+rVV10's structures, and not those methods' own minima or saddles. RPBE has no dispersion term, so can put a state that dispersion binds, as it does a large adsorbed molecule, far too high. Short launches in RPBE start each run, seed its spins, and print the charges of r²SCAN+rVV10's orbitals, which they then hold still. Their energies and forces, of which VASP can warn, aren't used. HSE06's exact exchange is on VASP's coarser grid (PRECFOCK = Fast), which by an estimate puts about 1% of such cases off by 0.02 to 0.05 eV, or over 10% of a small value.", "search": "Paths were searched with the potential PET-MAD (PET-MAD-S 1.6, learned from r²SCAN without spin), with D3(BJ) added. From 1 choice of reacting atoms it relaxed 171 poses with the bonds half made, tried to climb from 22 of them to saddles, and drove the bonds from 16 other starts, and found 11 paths, repeats included. 2 of the lowest paths were then tried in DFT. The record gives one that runs downhill from the gas if there is one, and otherwise the lowest, preferring those without side reactions. Each saddle has a negative curvature in DFT, and was followed down on both sides. A lower path, or another reaction altogether, may exist. Any barrier between the gas and the path's start wasn't searched for in DFT. Beside those counts, a second search from 36 new starts, with another learned potential, offered DFT no further path. The lowest product was also sought by a second search, from new starts.", "clusters": "A value “on a cluster” is the slab's in HSE06-D3(BJ), plus the named method's less HSE06-D3(BJ)'s on H4Cl4OSi2, which is cut from each structure around the reacting atoms, with H on its 3 cut bonds. A gas is its own cluster. Those runs are PySCF's, all-electron and scalar-relativistic (X2C), with density fitting and no counterpoise correction. The functionals are in x2c-TZVPPall with added diffuse functions, and the VV10 and rVV10 terms are evaluated on densities that were converged without them. CCSD(T) is on restricted Hartree–Fock orbitals in x2c-TZVPPall, with a frozen core, and without the empty natural orbitals that MP2 and HSE06 hardly fill. MP2 adds those orbitals and the step to x2c-QZVPPall with diffuse functions, without extrapolating. Whatever the cluster leaves out, such as most of a molecule's binding by dispersion, stays the hybrid's. As a test of the cut, the change from r²SCAN+rVV10 to HSE06-D3(BJ) in the barrier differs by 0.04 eV between cluster and slab, or 2% of that value. In six steps of deposition, ωB97M-V's values on a cluster lay a mean 0.07 eV (6%) from its values on the whole slab in our DFT code, mostly binding more, and 0.19 eV (25%) for one adsorption.", "zero_point_terms": "They are harmonic, from the vibrations of 8 atoms at and around the reacting bonds, with all the others held. DFT's are from central differences of 0.03 Å, which soften the turning of an X–H, so that a free H₂'s or HF's reads up to about 200i cm⁻¹. "}, "known_errors": ["Where 17 saddles from the same search were set against experiments, mostly for small molecules on silicon and metals, r²SCAN+rVV10's energy from the gas was off by 0.38 eV on average (70% of their mean size), and too low in 16. Against seven measured activation energies of eliminations from silanes, halodisilanes and germanes in the gas, r²SCAN+rVV10 with zero-point terms was off by 0.18 eV on average (8%), and missed our mark on the changes between like reactions (0.28 eV off, or about 100% of their mean size). On those molecules ωB97M-V (7%) and CCSD(T) (5%) met our marks. The highest step of one atom's removal didn't predict the measured activation energies of eight whole etches of Si and SiO₂, and missed our mark. Three of those, all by halogens or their atoms, had a stage for which no path to a stable product was found, and the other five were off by 0.8 eV on average (about 80%). These checks, and any counts of repeated searches, are from calculations in our DFT code, another code. The quickest 26 of 28 steps that were searched afresh in both codes had the same sort of outcome, though in one a search found only a part of the path. Their r²SCAN+rVV10 barriers and other energies differed by a mean 0.018 eV (under 2%), and by at most 0.05 eV but for two reaction energies (0.13 and 0.28 eV), whose searches probably found different products. The other 2 weren't compared.", "In a random 44 steps with a whole barrier, a harder search from another seed moved that by a mean 0.04 eV (3%), and lowered no highest saddle by over 0.05 eV, but in two it found only a barrier 0.3 or 0.5 eV (5 or 48%) higher. Of eight with a partial or stray path, it lowered one by 1.05 eV (75% of those barriers' mean). Of 11 with no barrier, it gave a saddle in one. ", "Energies are electronic ones, extrapolated to no smearing, with no zero-point, thermal or entropy terms and no spin–orbit coupling. They hold for this slab and coverage, and the slab's size wasn't varied for this case.", "A surface that earlier steps prepared may not be in its lowest form. "], "reacting_bonds": {"mechanism_searched": "The reacting Si atom gains Cl, and the O atom from which it parts gains H.", "site_and_mechanism": "directly", "bonds_to_form": ["Si81–Cl116", "O85–H117"], "bonds_to_break": ["Cl116–H117", "Si81–O85"]}, "outcome": "Two saddles were found on the path.", "values": [{"quantity": "barrier", "definition": "The energy of saddle 1 less that of the adsorbed complex. It's the path's largest rise from a minimum to a later saddle. The path itself starts 0.26 eV above the latter, and no barrier between those two was calculated.", "eV": {"r²SCAN+rVV10": 1.86, "CCSD(T) on a cluster": 2.13, "HSE06-D3(BJ)": 1.91, "rev-vdW-DF2": 1.78, "RPBE": 2.05, "ωB97M-V on a cluster": 1.99}, "agreement": "The slab's 3 methods with dispersion span 0.13 eV, or 7% of r²SCAN+rVV10's value.", "zero_point_term_to_add_eV": {"r²SCAN+rVV10": 0.01}}, {"quantity": "saddle's energy from the gas", "definition": "The energy of saddle 1 less that of the reactants apart. It's negative where the saddle lies below the gas's level.", "eV": {"r²SCAN+rVV10": 1.36, "CCSD(T) on a cluster": 1.64, "HSE06-D3(BJ)": 1.41, "rev-vdW-DF2": 1.31, "RPBE": 1.91, "ωB97M-V on a cluster": 1.5}, "agreement": "The slab's 3 methods with dispersion agree on the sign, and span 0.10 eV, or 7% of r²SCAN+rVV10's value. RPBE, without dispersion, has the same sign as r²SCAN+rVV10.", "zero_point_term_to_add_eV": {"r²SCAN+rVV10": 0.06}}, {"quantity": "reverse barrier", "definition": "The energy of saddle 1 less that of the path's end. It's the largest such rise on the way back from the path's end.", "eV": {"r²SCAN+rVV10": 1.27, "CCSD(T) on a cluster": 1.43, "HSE06-D3(BJ)": 1.33, "rev-vdW-DF2": 1.25, "RPBE": 1.88, "ωB97M-V on a cluster": 1.36}, "agreement": "The slab's 3 methods with dispersion span 0.08 eV, or 6% of r²SCAN+rVV10's value.", "zero_point_term_to_add_eV": {"r²SCAN+rVV10": -0.06}}, {"quantity": "adsorption energy", "definition": "The energy of the adsorbed complex less that of the reactants apart. It's negative where the gas binds, before it reacts. Only places near the reacting sites were searched.", "eV": {"r²SCAN+rVV10": -0.5, "CCSD(T) on a cluster": -0.49, "HSE06-D3(BJ)": -0.5, "rev-vdW-DF2": -0.48, "RPBE": -0.14, "ωB97M-V on a cluster": -0.49}, "agreement": "The slab's 3 methods with dispersion agree on the sign, and span 0.02 eV, or 4% of r²SCAN+rVV10's value. RPBE, without dispersion, has the same sign as r²SCAN+rVV10.", "zero_point_term_to_add_eV": {"r²SCAN+rVV10": 0.05}}, {"quantity": "reaction energy", "definition": "The energy of the products apart less that of the reactants apart. It's negative where the step releases energy. The surface after was relaxed from this path's end, and may not be in its lowest form.", "eV": {"r²SCAN+rVV10": 0.47, "CCSD(T) on a cluster": 0.64, "HSE06-D3(BJ)": 0.53, "rev-vdW-DF2": 0.4, "RPBE": -0.25, "ωB97M-V on a cluster": 0.59}, "agreement": "The slab's 3 methods with dispersion agree on the sign, and span 0.13 eV, or 28% of r²SCAN+rVV10's value. RPBE, without dispersion, has the opposite sign to r²SCAN+rVV10.", "zero_point_term_to_add_eV": {"r²SCAN+rVV10": 0.11}}, {"quantity": "reaction energy before anything leaves", "definition": "The energy of the path's end less that of the reactants apart.", "eV": {"r²SCAN+rVV10": 0.09, "CCSD(T) on a cluster": 0.21, "HSE06-D3(BJ)": 0.08, "rev-vdW-DF2": 0.06, "RPBE": 0.03, "ωB97M-V on a cluster": 0.13}, "agreement": "The slab's 3 methods with dispersion agree on the sign, and span 0.03 eV.", "zero_point_term_to_add_eV": {"r²SCAN+rVV10": 0.12}}, {"quantity": "desorption energy of what leaves", "definition": "The energy of the products apart less that of the path's end. It includes the surface's relaxation afterwards, and no barrier to it was searched for.", "eV": {"r²SCAN+rVV10": 0.38, "CCSD(T) on a cluster": 0.44, "HSE06-D3(BJ)": 0.45, "rev-vdW-DF2": 0.35, "RPBE": -0.28, "ωB97M-V on a cluster": 0.45}, "agreement": "The slab's 3 methods with dispersion agree on the sign, and span 0.10 eV, or 26% of r²SCAN+rVV10's value. RPBE, without dispersion, has the opposite sign to r²SCAN+rVV10.", "zero_point_term_to_add_eV": {"r²SCAN+rVV10": -0.01}}], "rate_constants": {"about": "log₁₀ of rates in s⁻¹ over one saddle at one site, by harmonic transition-state theory. Each takes its method's energies, and r²SCAN+rVV10's quantum vibrations of the atoms that the zero-point terms cover, with those under 50 cm⁻¹ raised to that. The spread is that of the methods with dispersion. It isn't the whole error, since tunnelling, other paths, anharmonic motion and the other atoms' entropy are left out. None is given where a barrier is too low for the theory, or from a molecule that the method binds by under 3kT. They haven't been checked against measurements, and aren't rates of growth or etching.", "tables": [{"of": "From the gas over saddle 1. It's for a free site and an ideal gas at 1 Torr, and holds while adsorbed molecules mostly desorb again. None is given where they would mostly fill the site.", "rates": [{"celsius": 25, "log10_per_second": {"r²SCAN+rVV10": -21.6, "CCSD(T) on a cluster": -26.4, "HSE06-D3(BJ)": -22.6, "rev-vdW-DF2": -20.8, "RPBE": -31.0, "ωB97M-V on a cluster": -24.0}, "spread_in_decades": 5.6}, {"celsius": 250, "log10_per_second": {"r²SCAN+rVV10": -11.5, "CCSD(T) on a cluster": -14.2, "HSE06-D3(BJ)": -12.0, "rev-vdW-DF2": -11.0, "RPBE": -16.8, "ωB97M-V on a cluster": -12.8}, "spread_in_decades": 3.2}, {"celsius": 600, "log10_per_second": {"r²SCAN+rVV10": -6.0, "CCSD(T) on a cluster": -7.6, "HSE06-D3(BJ)": -6.3, "rev-vdW-DF2": -5.7, "RPBE": -9.2, "ωB97M-V on a cluster": -6.8}, "spread_in_decades": 1.9}]}, {"of": "From the adsorbed complex over saddle 1. The molecule can desorb instead, so this doesn't rank gases by how readily they react.", "rates": [{"celsius": 25, "log10_per_second": {"r²SCAN+rVV10": -19.8, "CCSD(T) on a cluster": -24.3, "HSE06-D3(BJ)": -20.7, "rev-vdW-DF2": -18.5, "RPBE": -22.9, "ωB97M-V on a cluster": -21.9}, "spread_in_decades": 5.8}, {"celsius": 250, "log10_per_second": {"r²SCAN+rVV10": -6.3, "CCSD(T) on a cluster": -8.8, "HSE06-D3(BJ)": -6.8, "rev-vdW-DF2": -5.5, "RPBE": null, "ωB97M-V on a cluster": -7.5}, "spread_in_decades": 3.3}, {"celsius": 600, "log10_per_second": {"r²SCAN+rVV10": 0.9, "CCSD(T) on a cluster": -0.6, "HSE06-D3(BJ)": 0.6, "rev-vdW-DF2": 1.3, "RPBE": null, "ωB97M-V on a cluster": 0.2}, "spread_in_decades": 1.9}]}, {"of": "Backwards from the path's end over saddle 1. The molecule can desorb instead, so this doesn't rank gases by how readily they react.", "rates": [{"celsius": 25, "log10_per_second": {"r²SCAN+rVV10": -8.6, "CCSD(T) on a cluster": -11.3, "HSE06-D3(BJ)": -9.7, "rev-vdW-DF2": -8.2, "RPBE": null, "ωB97M-V on a cluster": -10.1}, "spread_in_decades": 3.1}, {"celsius": 250, "log10_per_second": {"r²SCAN+rVV10": 0.1, "CCSD(T) on a cluster": -1.4, "HSE06-D3(BJ)": -0.5, "rev-vdW-DF2": 0.3, "RPBE": null, "ωB97M-V on a cluster": -0.8}, "spread_in_decades": 1.7}, {"celsius": 600, "log10_per_second": {"r²SCAN+rVV10": 4.7, "CCSD(T) on a cluster": 3.8, "HSE06-D3(BJ)": 4.4, "rev-vdW-DF2": 4.9, "RPBE": null, "ωB97M-V on a cluster": 4.2}, "spread_in_decades": 1.1}]}]}, "notes": ["Where two minima follow each other on the path, the saddle between them wasn't located. They can differ in conformation or in bonding.", "A separate search over sites and conformers found no product of this equation alone that lies more than 0.05 eV below this path's."], "states": {"about": "All of these are r²SCAN+rVV10's, unless a key names another method. An atom's number is its place in the cell, and a bonded neighbour is any atom within about 1.3 times the sum of the covalent radii, which at a saddle can be a mere contact. Energies count from the surface before the step, with any arriving gas far away. An imaginary wavenumber is from DFT's curvature along a direction that the optimiser's model gave, so its size is roughly a lower limit. Stiff vibrations are the harmonic ones above 1300 cm⁻¹, of the atoms around the reacting bonds alone. A slab's gap and edges are those of the whole thin slab at its k-points, surface states and underside included, so they aren't the material's own. Where a molecule has no bound empty level, its LUMO is a state of its box. The dipole is the whole cell's, and is positive where its positive end is on top. Bader's charges are from VASP's smooth valence density, in basins that critic2 found, and in tests lay up to 0.23 e from those of our DFT code (about 6% of Si's, and 10% of H's). ", "in_order": [{"state": "the surface before the step", "is": "a minimum", "lengths_Å": {"Si81–O85": 1.61}, "bonded_neighbours_Å": {"Si81": "O85 1.61, Cl114 2.02, Cl111 2.02, Cl112 2.03", "O85": "Si81 1.61, Si61 1.62"}, "bader_charges_e": {"Si81": 3.0, "O85": -1.62}, "gap_eV": {"r²SCAN+rVV10": 6.62, "HSE06-D3(BJ)": 7.49}, "band_edges_from_the_vacuum_eV": {"r²SCAN+rVV10": {"highest_filled": -8.18, "lowest_empty": -1.56}, "HSE06-D3(BJ)": {"highest_filled": -8.91, "lowest_empty": -1.42}}, "dipole_e_Å": -0.1, "angles_deg": {"Si81–O85–Si61": 142}}, {"state": "the arriving gas", "is": "a molecule of HCl", "lengths_Å": {"Cl116–H117": 1.28}, "stiff_vibrations_per_cm": [2979], "bonded_neighbours_Å": {"Cl116": "H117 1.28", "H117": "Cl116 1.28"}, "bader_charges_e": {"Cl116": -0.3, "H117": 0.3}, "homo_lumo_gap_eV": {"r²SCAN+rVV10": 7.79, "HSE06-D3(BJ)": 8.3}}, {"state": "the adsorbed complex", "is": "a minimum off the path, the lowest that was found with the gas whole, which may lie at another site", "energy_eV": -0.5, "lengths_Å": {"Cl116–H117": 1.31, "H117–O97": 1.75, "Cl116–H102": 2.35}, "stiff_vibrations_per_cm": [2466], "bonded_neighbours_Å": {"O97": "H101 0.97, Si73 1.64", "H102": "O98 0.97", "Cl116": "H117 1.31", "H117": "Cl116 1.31"}, "bader_charges_e": {"O97": -1.48, "H102": 0.66, "Cl116": -0.41, "H117": 0.4, "sum over the atoms from the gas": -0.01}, "gap_eV": {"r²SCAN+rVV10": 6.57, "HSE06-D3(BJ)": 7.49}, "dipole_e_Å": -0.28}, {"state": "the path's start", "is": "a minimum", "energy_eV": -0.25, "lengths_Å": {"Si81–Cl116": 4.09, "O85–H117": 3.79, "Cl116–H117": 1.31, "Si81–O85": 1.61}}, {"state": "saddle 1", "is": "a saddle", "energy_eV": 1.36, "lengths_Å": {"Si81–Cl116": 2.61, "O85–H117": 1.07, "Cl116–H117": 1.81, "Si81–O85": 1.78}, "angles_deg": {"H117–Cl116–Si81": 55, "O85–Si81–Cl116": 73, "Cl116–H117–O85": 137, "Si81–O85–H117": 94}, "imaginary_wavenumber_per_cm": 215, "stiff_vibrations_per_cm": [2172], "bonded_neighbours_Å": {"Si81": "O85 1.78, Cl112 2.03, Cl114 2.03, Cl111 2.05, Cl116 2.61", "O85": "H117 1.07, Si61 1.72, Si81 1.78", "Cl116": "Si81 2.61", "H117": "O85 1.07"}, "bader_charges_e": {"Si81": 2.91, "O85": -1.55, "Cl116": -0.68, "H117": 0.65}, "gap_eV": {"r²SCAN+rVV10": 5.27, "HSE06-D3(BJ)": 6.11}, "dipole_e_Å": -0.34}, {"state": "intermediate 1", "is": "a minimum", "energy_eV": 1.11, "lengths_Å": {"Si81–Cl116": 2.21, "O85–H117": 1.02, "Cl116–H117": 2.59, "Si81–O85": 1.86}}, {"state": "intermediate 2", "is": "a minimum", "energy_eV": 1.0, "lengths_Å": {"Si81–Cl116": 2.19, "O85–H117": 1.03, "Cl116–H117": 2.6, "Si81–O85": 1.83}}, {"state": "saddle 2", "is": "a saddle", "energy_eV": 1.14, "lengths_Å": {"Si81–Cl116": 2.14, "O85–H117": 1.01, "Cl116–H117": 2.51, "Si81–O85": 1.96}, "angles_deg": {"H117–Cl116–Si81": 63, "O85–Si81–Cl116": 84, "Cl116–H117–O85": 92, "Si81–O85–H117": 106}, "stiff_vibrations_per_cm": [1308, 3009], "bonded_neighbours_Å": {"Si81": "O85 1.96, Cl112 2.05, Cl114 2.09, Cl116 2.14, Cl111 2.15", "O85": "H117 1.01, Si61 1.69, Si81 1.96", "Cl116": "Si81 2.14", "H117": "O85 1.01"}, "bader_charges_e": {"Si81": 2.88, "O85": -1.54, "Cl116": -0.73, "H117": 0.71}, "gap_eV": {"r²SCAN+rVV10": 4.93, "HSE06-D3(BJ)": 5.83}, "dipole_e_Å": -0.51}, {"state": "the path's end", "is": "a minimum", "energy_eV": 0.09, "lengths_Å": {"Si81–Cl116": 2.02, "O85–H117": 0.97, "Cl116–H117": 3.38, "Si81–O85": 3.39}, "stiff_vibrations_per_cm": [3625], "bonded_neighbours_Å": {"Si81": "Cl116 2.02, Cl112 2.02, Cl114 2.02, Cl111 2.03", "O85": "H117 0.97, Si61 1.61", "Cl116": "Si81 2.02", "H117": "O85 0.97"}, "bader_charges_e": {"Si81": 2.9, "O85": -1.5, "Cl116": -0.72, "H117": 0.69}, "gap_eV": {"r²SCAN+rVV10": 6.42, "HSE06-D3(BJ)": 7.46}, "dipole_e_Å": 0.01}, {"state": "the surface after the step", "is": "a minimum", "lengths_Å": {"O85–H117": 0.97}, "stiff_vibrations_per_cm": [3666], "bonded_neighbours_Å": {"O85": "H117 0.97, Si61 1.61", "H117": "O85 0.97"}, "bader_charges_e": {"O85": -1.49, "H117": 0.69}, "gap_eV": {"r²SCAN+rVV10": 6.63, "HSE06-D3(BJ)": 7.71}, "band_edges_from_the_vacuum_eV": {"r²SCAN+rVV10": {"highest_filled": -8.15, "lowest_empty": -1.52}, "HSE06-D3(BJ)": {"highest_filled": -9.09, "lowest_empty": -1.39}}, "dipole_e_Å": -0.07}, {"state": "the leaving gas", "is": "a molecule of SiCl₄", "lengths_Å": {"Si81–Cl116": 2.02}, "bonded_neighbours_Å": {"Si81": "Cl111 2.02, Cl116 2.02, Cl112 2.02, Cl114 2.02", "Cl116": "Si81 2.02"}, "bader_charges_e": {"Si81": 2.9, "Cl116": -0.73}, "homo_lumo_gap_eV": {"r²SCAN+rVV10": 7.12, "HSE06-D3(BJ)": 7.91}}]}, "structures": {"about": "Positions in Å of the reacting groups and the atoms that hold them, with the vacuum along +z. The minima and saddles are r²SCAN+rVV10's. The slab is periodic in its plane, so two bonded atoms may be printed a cell apart.", "the path's start": "Si61 7.54 14.12 11.82; Si81 6.78 12.86 14.47; O85 6.67 13.28 12.92; Cl111 8.64 12.30 15.00; Cl112 5.53 11.31 14.82; Cl114 6.26 14.47 15.60; Cl116 2.89 13.29 15.64; H117 3.17 13.07 14.37", "saddle 1": "Si61 7.51 14.24 11.84; Si81 6.83 13.36 14.84; O85 6.50 13.64 13.11; Cl111 8.36 11.99 14.67; Cl112 5.39 12.18 15.66; Cl114 7.83 14.81 15.85; Cl116 4.94 15.14 14.69; H117 5.64 14.25 13.29", "saddle 2": "Si61 7.44 14.16 11.80; Si81 6.43 13.43 14.91; O85 6.37 13.52 12.95; Cl111 8.21 12.27 14.60; Cl112 5.20 11.85 15.35; Cl114 7.36 14.44 16.49; Cl116 4.92 14.94 14.79; H117 5.40 13.62 12.71", "the path's end": "Si61 7.37 14.17 11.82; Si81 6.63 12.30 16.06; O85 6.36 13.59 12.94; Cl111 8.43 12.01 15.17; Cl112 5.21 11.26 15.07; Cl114 6.75 11.59 17.95; Cl116 6.19 14.27 16.13; H117 5.42 13.81 12.87"}, "run_times": ["search for the lowest product with the learned potential PET-MAD and D3(BJ), 3 runs (113 to 117 atoms): 313 to 752 s each on 16 vCPUs (AMD EPYC, Intel Xeon).", "relaxations with the learned potential PET-MAD and D3(BJ) (115 atoms): 451 s on 8 vCPUs (AMD EPYC).", "search for the step's paths with the learned potential PET-MAD and D3(BJ) (117 atoms): 2,261 s on 16 vCPUs (Intel Xeon).", "starts for a second search with the learned potential PET-MAD and D3(BJ) (117 atoms): 477 s on 8 vCPUs (AMD EPYC).", "searches for saddles and their ends with a learned potential, and not DFT (117 atoms): 63 s on one shared H100.", "first guesses at the step's saddles with the learned potential PET-MAD and D3(BJ) (117 atoms): 486 s on 16 vCPUs (AMD EPYC).", "relaxations with a learned potential, and not DFT (112 atoms): 42 s on one shared H100.", "checks of the proposed structures with the learned potential PET-MAD and D3(BJ) (117 atoms): 42 s on 8 vCPUs (AMD EPYC).", "single points of a molecule or a capped cluster in HSE06-D3(BJ), ωB97M-V, r²SCAN+rVV10, in a triple-zeta basis, in PySCF, 8 runs (2 to 11 atoms): 6 to 90 s each on 8 vCPUs (AMD EPYC, Intel Xeon).", "CCSD(T) of a molecule or a capped cluster in a triple-zeta basis, with MP2 in a quadruple-zeta one, in PySCF, 4 runs (2 to 9 atoms): 8 to 101 s each on 8 vCPUs (AMD EPYC, Intel Xeon).", "CCSD(T) of a molecule or a capped cluster in a triple-zeta basis, with MP2 in a quadruple-zeta one, in PySCF, 4 runs (11 atoms): 159 to 243 s each on 16 vCPUs (AMD EPYC, Intel Xeon)."]}